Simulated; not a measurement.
{"formula": "Ta2Cr3Co", "space_group": "R-3m", "property": "relaxed structure and formation energy", "method": {"name": "r²SCAN", "program": "dft", "known_error": "On magnetic metals in our tests, it missed measured formation enthalpies by 0.08 eV per atom and volumes by 2% on average. Its competing phases and elements may have used any of our builds. Put on one zero, their energies agreed within 0.13 meV per atom in nine of ten, but about one magnetic run in fifty ended in another state."}, "notes": ["A learned potential took the relaxation's first steps, and DFT finished it. No distortion of lower symmetry was looked for, except any that an order of spins or orbitals brings, so the crystal may be unstable against one.", "The values with spin–orbit coupling rest on a further run, with no atom moved and the spins started along c. All the others leave it out.", "The hull is built from a list of measured and predicted phases of these elements, in the same method. Most of those were relaxed by a learned potential and then loosely by DFT, which in a few left the potential's cell as it was.", "In our tests the cohesive energies of 22 transition metals missed by 0.4 eV per atom on average, and a compound carries its elements' errors in proportion.", "The states at the Fermi level are averaged over about 0.1 eV.", "The formation energy is relative to bcc Ta, antiferromagnetic bcc Cr and ferromagnetic fcc Co (lower in r²SCAN than its usual form).", "Our list of phases has no other structure of this formula, so none was compared.", "r²SCAN puts the magnetic metals Cr, Fe and Co too low in energy beside many of their compounds, so one that has been made can seem unstable, most of all where that element is among its competing phases. In our tests, the formation energies of CoSb, Co₂P, Zr₂Co, HfCo₂, FeGe, FeSi and Cr₃Si lay about 0.1 to 0.2 eV per atom above measured ones, but those of Pt's alloys with Cr or Fe (CrPt₃, FePt, FePt₃ and Fe₃Pt) lay about as far below.", "r²SCAN can give a metal moments that are too large, or that the real one lacks, and can choose the wrong order."], "values": {"formation_energy_eV_per_atom": 0.022, "energy_above_hull_meV_per_atom": 112, "cohesive_energy_eV_per_atom": 5.16, "band_gap_eV": 0.0, "states_at_fermi_level_per_eV_per_atom": 0.73, "unenhanced_sommerfeld_coefficient_mJ_per_K2_per_mol_of_atoms": 1.72, "density_g_per_cm3": 11.83, "volume_Å3_per_atom": 13.49, "magnetic_order": "ferromagnetic", "kind_of_order_is_decided_in_this_method": true, "net_moment_μB_per_formula_unit": 3.39, "formation_energy_with_spin_orbit_eV_per_atom": 0.018, "band_gap_with_spin_orbit_eV": 0.0, "states_at_fermi_level_with_spin_orbit_per_eV_per_atom": 0.75, "dimensions_of_bonding": 3, "is_polar": false, "nearest_neighbours_Å": {"Cr–Cr": 2.4, "Cr–Co": 2.45, "Ta–Co": 2.82}, "neighbours": {"Ta": "3 Co at 2.82 Å, 9 Cr (6 at 2.83 and 3 at 2.90 Å) and 4 Ta (3 at 2.96 and 1 at 3.00 Å)", "Cr": "4 Cr at 2.40 Å, 2 Co at 2.45 Å and 6 Ta (4 at 2.83 and 2 at 2.90 Å) [icosahedron]", "Co": "6 Cr at 2.45 Å and 6 Ta at 2.82 Å [icosahedron]"}, "lowest_mixture_of_other_formulas": [{"formula": "Ta2Co", "space_group": "I4/mcm", "share_of_atoms": 0.5, "formation_energy_eV_per_atom": -0.18, "structure_is_from": "the Materials Project"}, {"formula": "Cr", "share_of_atoms": 0.5}], "energy_above_that_mixture_meV_per_atom": 112}, "structure": {"cell": {"a": 4.808, "c": 12.128}, "sites": [["Ta", "6c", 0, 0, 0.3762], ["Cr", "9d", 0.5, 0, 0.5], ["Co", "3a", 0, 0, 0]], "relaxed_in": "r²SCAN", "before_relaxation": {"source": "a calculated one from the Alexandria database", "space_group": "R-3m", "cell": {"a": 4.795, "c": 12.307}, "sites": [["Ta", "6c", 0, 0, 0.3759], ["Cr", "9d", 0.5, 0, 0.5], ["Co", "3a", 0, 0, 0]]}}, "run_times": {"relaxation_and_ground_state": ["The learned potential PET-OMat, first guess at the structure, which DFT may not use (6 atoms): 12 s on 4 vCPUs (AMD EPYC).", "r²SCAN single point, 13 runs: from 7 s (6 atoms, 5×5×5 k-mesh, spin-polarised) to 36 s (12 atoms, 256 k-points, spin-polarised, light settings) on 4 vCPUs (AMD EPYC), summing to 3.5 min.", "r²SCAN single point, 8 runs (spin-polarised): from 17 s (12 atoms, 216 k-points, light settings) to 32 s (12 atoms, 560 k-points) on 16 vCPUs (AMD EPYC), summing to 3.0 min.", "r²SCAN relaxation, 7 runs (spin-polarised): from 12 s (6 atoms, 448 k-points, 6 steps) to 56 s (6 atoms, 1,100 k-points, 9 steps) on 16 vCPUs (AMD EPYC), summing to 3.0 min.", "r²SCAN single point (12 atoms, 256 k-points, spin-polarised, light settings): 2.0 min on 16 vCPUs (AMD EPYC).", "r²SCAN single point (12 atoms, 196 k-points, spin-polarised, light settings): 73 s on 4 vCPUs (AMD EPYC).", "r²SCAN single point with band energies (6 atoms, 10×10×10 k-mesh, bands at 288 k-points, spin-polarised): 11 s on 16 vCPUs (AMD EPYC).", "r²SCAN single point with density of states (6 atoms, 6×6×6 k-mesh, 12×12×12 k-mesh for the density of states, spin-polarised): 22 s on 4 vCPUs (AMD EPYC).", "r²SCAN+SOC single point with density of states (6 atoms, 6×6×6 k-mesh, 12×12×12 k-mesh for the density of states): 18 s on 16 vCPUs (AMD EPYC).", "Together these used 2.6 vCPU-hours."]}}